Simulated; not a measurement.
{"formula": "Ba2CaSn2Sb4", "space_group": "C2/m", "property": "plasma frequency and Fermi velocity", "method": {"name": "r²SCAN+rVV10", "program": "The DFT code and BoltzTraP2 26.3.1", "known_error": "In our tests on 28 metals, its plasma frequencies missed the measured ones by 13% in the median and were mostly too high, most of all in the magnets Fe and FeSn, at 1.7 and 2.6 times the measured."}, "notes": ["BoltzTraP2 interpolated the bands from 516 irreducible k-points. The sums over the Fermi surface are at 300 K, without spin–orbit coupling. The plasma frequency is Drude's, unscreened. All electrons are taken to have one mean free path λ, which isn't calculated. Correlations that make electrons heavier are left out."], "structure": {"cell": {"a": 16.327, "b": 5.366, "c": 7.294, "beta": 107.86}, "sites": [["Ba", "4i", 0.1373, 0, 0.6048], ["Ca", "2a", 0, 0, 0], ["Sn", "4i", 0.3409, 0, 0.9741], ["Sb", "4i", 0.2069, 0, 0.1929], ["Sb", "4i", 0.4963, 0, 0.7124]], "relaxed_in": "r²SCAN+rVV10", "starting_structure": "a calculated one from the Alexandria database"}, "values": {"plasma_frequency_eV": 2.71, "rms_fermi_velocity_1e5_m_per_s": 5.45, "resistivity_times_mean_free_path_1e-16_ohm_m2": 41.7, "lowest_plasma_frequency_eV": 1.47, "highest_plasma_frequency_eV": 3.34, "resistivity_times_mean_free_path_along_best_axis_1e-16_ohm_m2": 29.2, "resistivity_times_mean_free_path_along_worst_axis_1e-16_ohm_m2": 102}, "ground_state": {"method": "r²SCAN+rVV10", "program": "dft", "energy_above_hull_meV_per_atom": 56, "magnetic_order": "none"}, "notes_on_the_results": {"notes": ["The plasma frequency is 3.34 eV along b, 2.95 at 5° from c and 1.47 at 5° from the normal to the bc plane, with a root mean square of 2.71. On their own k-mesh, these sums have 0.32 states per eV and atom at the Fermi level.", "The resistivity times λ is 29.2 × 10⁻¹⁶ Ω m² along b, 35.9 at 8° from c and 102 at 8° from the normal to the bc plane, with a harmonic mean of 41.7."]}, "run_times": {"this_property": ["r²SCAN+rVV10 single point with band energies, 5 runs (9 atoms, 160 k-points): from 13 s (bands at 72 k-points) to 25 s (bands at 320 k-points) on 16 vCPUs (AMD EPYC), summing to 1.8 min.", "BoltzTraP2, band interpolation and Boltzmann transport, 3 runs (9 atoms, 4 bands): from 4 s (72 irreducible k-points) to 6 s (516 irreducible k-points) on 4 vCPUs (AMD EPYC), summing to 14 s.", "Together these used 29 vCPU-minutes."]}}